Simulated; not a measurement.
{"formula": "Sc4FeRu", "space_group": "P4/mmm", "property": "Bader charges", "method": {"name": "r²SCAN, with Bader's analysis of the density", "program": "our DFT code", "known_error": "In our tests on over 100 crystals, our DFT code's and VASP's mean charges of an element differed by 0.01 e in the median, and by about 0.3 e at most, in perchlorates, where our DFT code's match a calculation with all the electrons."}, "notes": ["Sites are numbered by element in the order of the structure's list, and are given only where an element's atoms differ by 0.05 e or more.", "A Bader charge is not an oxidation state: in a salt it's usually smaller, and in an alloy it also counts how the atoms share the space.", "Our own script averages the atoms' charges, and gives any maximum of the density on a bond between two like atoms of a non-metal or metalloid to those atoms.", "The remaining notes are on the crystal's structure and ground state.", "r²SCAN puts the magnetic metals Cr, Fe and Co too low in energy beside many of their compounds, so one that has been made can seem unstable, most of all where that element is among its competing phases.", "r²SCAN can give a metal moments that are too large, or that the real one lacks, and can choose the wrong order."], "caution": "Some of these results are doubtful; see the notes after them.", "structure": {"cell": {"a": 3.232, "c": 11.248}, "sites": [["Sc", "2g", 0, 0, 0.3654], ["Sc", "2h", 0.5, 0.5, 0.1319], ["Fe", "1a", 0, 0, 0], ["Ru", "1d", 0.5, 0.5, 0.5]], "relaxed_in": "r²SCAN", "starting_structure": "a calculated one from the Alexandria database"}, "values": {"mean_charges_e": null}, "ground_state": {"method": "r²SCAN", "program": "our DFT code", "energy_above_hull_meV_per_atom": 61, "magnetic_order": "antiferromagnetic", "kind_of_order_is_decided_in_this_method": false}, "notes_on_the_results": {"notes": ["A run for this analysis departs from the ground state's: a moment differs by 1.86 μB. So one of the two isn't converged, or they are in different states. For that reason its figures, which follow, don't count as the crystal's values.", "Bader charges, in e, as each element's mean: Sc +1.27, Fe −2.49 and Ru −2.60.", "Where an element's atoms differ, their charges by site are: Sc1 +1.31 and Sc2 +1.23.", "The atoms' regions have mean volumes, in Å³, of: Sc 13.8, Fe 30.2 and Ru 32.0.", "The remaining notes are on the crystal's structure and ground state.", "The magnetic order is undecided, since the lowest states are too close to rank with confidence."]}, "run_times": {"this_property": ["Our DFT code, r²SCAN single point with Bader charges, 2 runs (12 atoms, 484 k-points, spin-polarised): 47 to 49 s each on 16 vCPUs (AMD EPYC)."]}}